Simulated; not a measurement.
{"fragment": "Al(acac)(CH3)", "formula": "AlC6H10O2", "abbreviations": {"acac": "acetylacetonate, C5H7O2"}, "face": "Rh(211)", "about": "Part of a network of reactions for the thermal atomic layer deposition of Rh on itself. The slab was cut from the crystal at rev-vdW-DF2's lattice (a = 3.811 Å), and is 8.4 Å thick, with its lowest 50% of atoms held. It has (111) terraces three atoms wide, between (100) steps. In rev-vdW-DF2's tests of this slab with Cl, CO and an adatom, a finer k-mesh than the energies' moved an energy of adsorption by up to 0.02 eV (1.3%), a wider cell (where the site was the same) by 0.006 eV (0.4%), and more held layers by 0.03 eV (1.7%), where the percentages are of those energies' mean size. The clean slab has no moment in rev-vdW-DF2, but r²SCAN+rVV10 has a magnetic state that is 2 meV an atom lower, which isn't used.", "method": "Plane-wave PAW DFT. rev-vdW-DF2 made the structures and vibrations, from starts that learned potentials proposed, and r²SCAN+rVV10, optB88-vdW and RPBE are single points on those structures. optB88-vdW is close kin to rev-vdW-DF2, so their agreement shows little, and RPBE has no dispersion, so it binds large fragments too weakly. A star marks what is adsorbed. Each fragment is alone in its cell on a clean face, where a film that grows is crowded and rough. Energies are electronic, with no zero-point energy unless they say so. The slab is Rh72, with its lowest 36 atoms held, in a cell of 1.07 nm² by 25 Å, with a dipole correction. Its k-mesh is 2×2 shifted for structures and 3×3 for energies, which are extrapolated from a Gaussian smearing of 0.2 eV. Each energy had a search for lower electronic states. rev-vdW-DF2's also tested for a magnet, and the other methods have spin only where it found one. Free molecules and solids were relaxed in rev-vdW-DF2 too, in cells and meshes of their own, and each method has one cutoff for them and the slab. Atoms count as bonded within 1.22 times the sum of their covalent radii plus 0.1 Å, and hollows of different stacking aren't told apart. Wavenumbers are with the slab held still, so by the reduced mass the stretch of a bond to one of its atoms is too low, by up to about half where that atom is much the lighter.", "search": "The learned potential PET-MAD relaxed 112 starts, which were made by docking it at random sites. It then tried 96 changes to the lowest. Another learned potential relaxed 144 more starts. DFT relaxed 5 of the proposed structures.", "known_errors": ["Against 9 binding energies of H, O and small molecules on Ru, Rh and Ir, derived from measurements, the mean absolute error was 0.33 eV (29% of the mean size) in rev-vdW-DF2, 0.49 (43%) in r²SCAN+rVV10, 0.33 (29%) in optB88-vdW and 0.29 (25%) in RPBE. In rev-vdW-DF2, all of them were too strong. RPBE's error is mostly that of NH₃ and two alkanes, which it binds too weakly or not at all. In rev-vdW-DF2, 7 differences between them of over 0.2 eV (0.61 on average) were 25% off, and 100% had the right sign. So rev-vdW-DF2 missed our pass mark (0.2 eV and 25%, with differences under 50% off and 85% right in sign). Trends between faces are barely tested. No measured case had a halogen, a precursor or a large ligand, or was on Mo or a compound.", "In all 26 whole reactions that were checked against tabulated enthalpies (of metal halides, carbonyls and RuO₄), all four methods put the way from the gaseous precursor to the film too far uphill, by a mean 1.6 to 1.9 eV a molecule (47% to 57% of the mean size). Their spread doesn't show this error, and how it's shared among the steps is unknown.", "A random 75 early fragments were searched again, about three times as hard and from another seed. In rev-vdW-DF2 that found a state over 0.1 eV lower (3% of a mean formation energy) in 6 of them, by at most 0.8 eV. The larger ones among them had had about 50 to 65 starts on PET-MAD, where later ones have 112."], "first_starts_that_became_something_else_on_PET-MAD": {"Al(CH3C(O)CC(CH3)O)(CH3)* + H*": 6, "Al(acac)* + CH3*": 2}, "formation_energy_eV": {"reaction": "Al(solid) + 6 CH4(g) + 2 H2O(g) → Al(acac)(CH3)* + 9 H2(g)", "rev-vdW-DF2": 1.14, "r²SCAN+rVV10": 1.23, "optB88-vdW": 0.94, "RPBE": 4.27, "range": "3.33 eV, 176% of their mean size (0.29 eV without RPBE)", "signs": "agree"}, "in_rev-vdW-DF2": {"bonded": "Al to 5 Rh; C to 1 Rh (×4); O to 1 Rh", "bonds_to_the_slab_Å": {"Al1–Rh(s)": [2.45, 2.57, 2.75, 2.83, 2.9], "C2–Rh(s)": [2.18], "C10–Rh(s)": [2.14], "O11–Rh(s)": [2.19], "C12–Rh(s)": [2.18], "C14–Rh(s)": [2.21]}, "own_bonds_Å": {"Al1–C2": 2.27, "C6–C10": 1.5, "Al1–O11": 1.9, "C10–O11": 1.36, "C10–C12": 1.46, "C12–C14": 1.44, "C14–C15": 1.5, "Al1–O19": 1.82, "C14–O19": 1.34}, "bader_charge_e": 0.61, "bader_charges_e": {"Al1": 2.23, "C2": -0.4, "C6": 0.04, "C10": 0.49, "O11": -1.2, "C12": -0.1, "C14": 0.58, "C15": 0.01, "O19": -1.28}, "work_function_eV": {"clean": 5.15, "with_it": 4.21}, "d_band_centre_of_the_bonded_atoms_when_clean_eV": -1.76, "largest_move_of_a_slab_atom_Å": 0.27, "wavenumbers_cm-1": "71 86 93 128 147 154 165 182 202 209 215 246 258 276 335 350 368 378 408 427 491 563 612 647 662 721 813 837 861 947 968 982 998 1113 1208 1211 1240 1288 1331 1349 1367 1371 1394 1396 1413 1419 1432 2655 2819 2842 2911 2930 2993 2995 3030 3033 3062", "poses_and_their_eV_above_it_on_the_structures_mesh": [["Al to 5 Rh; C to 1 Rh (×4); O to 1 Rh", 0.0], ["Al to 5 Rh; C to 1 Rh (×3); C to 2 Rh", 0.07], ["Al to 4 Rh; C to 1 Rh (×3); O to 1 Rh", 0.15], ["Al to 4 Rh; C to 1 Rh (×3); C to 2 Rh", 0.16], ["Al to 5 Rh; C to 1 Rh (×3)", 0.19]], "structure_Å": "Al1 0.00 0.00 0.88; C2 1.60 1.36 1.72; H3 1.50 0.43 2.33; H4 1.01 2.15 2.20; H5 2.68 1.58 1.86; C6 -0.51 -3.53 3.05; H7 -1.31 -4.27 2.96; H8 -0.48 -3.18 4.10; H9 0.45 -4.01 2.82; C10 -0.77 -2.36 2.14; O11 0.33 -1.60 1.84; C12 -2.08 -1.73 2.13; H13 -2.91 -2.36 2.48; C14 -2.27 -0.30 2.14; C15 -3.55 0.30 2.66; H16 -3.36 0.77 3.64; H17 -4.35 -0.44 2.75; H18 -3.89 1.15 2.00; O19 -1.23 0.55 2.10; Rh(s) -1.02 0.64 -1.39; Rh(s) 1.09 -1.06 -1.41; Rh(s) 1.44 1.48 -0.45; Rh(s) -0.29 -2.78 0.10; Rh(s) -2.49 -1.09 0.08"}, "run_times": ["a search for a fragment's poses with the learned potential PET-MAD (91 atoms): 956 s on 16 vCPUs (AMD EPYC).", "relaxations with a learned potential, and not DFT (91 atoms): 50 s on one shared H100.", "rev-vdW-DF2 relaxation of a slab, 6 runs (72 to 91 atoms): 34 to 260 s each on 16 vCPUs (AMD EPYC, Intel Xeon).", "rev-vdW-DF2 single point on a slab, with a search for lower electronic states, 4 runs (72 to 91 atoms): 25 to 975 s each on 16 vCPUs (AMD EPYC, Intel Xeon).", "r²SCAN+rVV10 single point on a slab, with a search for lower electronic states, 2 runs (72 to 91 atoms): 122 to 174 s each on 16 vCPUs (AMD EPYC).", "optB88-vdW single point on a slab, with a search for lower electronic states, 2 runs (72 to 91 atoms): 38 to 60 s each on 16 vCPUs (AMD EPYC).", "RPBE single point on a slab, with a search for lower electronic states, 2 runs (72 to 91 atoms): 29 to 63 s each on 16 vCPUs (AMD EPYC).", "rev-vdW-DF2 force constants of an adsorbate by finite differences in the DFT code, 4 runs (91 atoms): 553 to 1,670 s each on 16 vCPUs (AMD EPYC, Intel Xeon)."]}